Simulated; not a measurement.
{"material": "amorphous SiO₂/largely crystalline HfO₂ with an oxide layer of 50% Dy and 50% Gd", "family": "dipole layers between amorphous silica and largely crystalline hafnia", "design": {"dopant": "Dy", "codopant": "Gd", "share": 50}, "added_cations_1e14_per_cm2": {"Dy": 3.63, "Gd": 3.63}, "method": "Learned potentials made this structure. NEP89 quenched the two films, and PET-MAD relaxed them, and then, with every mass set to 25 u, melted the middle of the stack at 5000 K, held it at 3200 K for 4.5 ps, cooled it to 1400 K in 9 ps and then to 100 K, and relaxed it. r²SCAN in VASP at 420 eV (PAW, Γ point, dipole correction) then relaxed it for up to 12 steps, towards 0.12 eV/Å. Atoms tagged 0 stayed where the potentials put them, and those tagged 2 moved as one body. A threshold shift is the vacuum step of a blank, which is the same stack with a layer of HfO₂, less this stack's. The learned potential is poor for open 4f shells, so it melted Y in place of Dy, and only the DFT relaxation tells the two apart. There Dy is trivalent, with its 4f electrons held in the core, so their levels are left out of the gap. The learned potential is poor for open 4f shells, so it melted Y in place of Gd, and only the DFT relaxation tells the two apart. There Gd is trivalent, with its 4f electrons held in the core, so their levels are left out of the gap. Our DFT code has no PAW file of Eu, Gd or Yb with 4f in the core, so VASP calculated these cells. The undoped ones are our DFT code's.", "check_against_measurements": "This method missed its check: for six elements, differences between mean shifts were 0.32 V off, where 0.25 was allowed and predicting no change gives 0.44. That supports a large change's direction, and not its size. The other quantities are unchecked. Measured with Dy alone, in other stacks: about −0.25 V from a 1 nm cap, of which an unknown share reached the interface (Van Elshocht et al., Journal of Vacuum Science and Technology B 27, 209, 2009). Measured with Gd alone, in other stacks: about −0.35 V from a cap of unknown dose, though +0.11 V without the gate's silicon overlayer (Caraveo-Frescas et al., Applied Physics Letters, 2012).", "limits": "There is no silicon channel, gate metal or fixed charge, and the layer was put at the interface by hand. The potentials have no explicit long-range electrostatics. PET-MAD's energies favour large dipoles more than r²SCAN's do, so it probably exaggerates differences between layers. The slab's free faces can set its gap. The melt's height is fixed by an assumed volume for each oxide, which the added thickness mostly repeats.", "note": "This is one small glass. Its step scatters from glass to glass by 0.6 to 1.2 V, depending on the layer, so only the mean of many is a prediction. A state's shares are of its weight inside VASP's PAW spheres, and another division would give other shares.", "caution": "Some of these results are doubtful; see the notes after them.", "zero_of_the_shifts": "The blank only adds HfO₂ to HfO₂, which should shift nothing, yet its vacuum step lies 0.26 ± 0.05 V from that of the stack with no layer, for an unknown cause. So the zero of these shifts is unsure by about that much, and those from the blank were mostly more negative than the measured ones.", "threshold_shift_of_all_cells_V": {"mean": -0.397, "standard_error": 0.07, "cells": 128, "mean_from_the_stack_with_no_layer": -0.133}, "r2SCAN": {"vacuum_step_hafnia_less_silica_eV": -1.752, "slab_gap_eV": 4.074, "highest_filled_state_shares": {"O": 0.88, "Si": 0.01, "Hf": 0.01, "Gd": 0.04, "Dy": 0.07}, "lowest_empty_state_shares": {"O": 0.15, "Si": 0.0, "Hf": 0.85, "Gd": 0.0, "Dy": 0.0}, "threshold_shift_V": 0.259, "largest_force_left_eV_per_angstrom": 0.377, "dopants": {"Dy": {"effective_coordination_number": 4.89, "oxygen_bond_angstrom": 2.252, "share_of_its_oxygens_on_Si": 0.43, "share_of_its_oxygens_on_Hf": 0.62}, "Gd": {"effective_coordination_number": 4.69, "oxygen_bond_angstrom": 2.264, "share_of_its_oxygens_on_Si": 0.61, "share_of_its_oxygens_on_Hf": 0.33}}, "Si_O_Si_bridges": 39, "oxygens_on_one_Si": 18, "O_O_bonds": 0}, "HSE06_on_that_structure": {"slab_gap_eV": 5.199}, "structure_from_the_learned_potentials": {"cell_angstrom": [10.5, 10.5, 29.0], "elements": "O Si Si O O Si Si O O Si O O Si O O O O O Si O O O O O O O O O Si O O Si O O O Si Si O O O Si O O O Si O O Si O O Si Si Si O Si O O O O Si O O Si Si Si O Si Si O O O O Hf Hf O Hf Hf O O O Hf Hf O O O O O O O O O O Hf O O O Hf Hf Hf O O O O O O Hf O Hf O O O O O O O O O Hf Hf Hf O O O Hf O O O Hf O O Hf Hf Hf O O Hf O O Hf O O Hf O Hf O O Gd O O O O O O Gd O Dy O Dy O Dy O Gd Dy Gd", "tags": "10001011111010010011000010101010111011110000100001011100011010100010011012111211221212221212222112122111222112121122222121111112121121222211112211111111111111111111", "positions_angstrom": [[0.041, 0.041, 9.902], [2.773, 7.508, 6.014], [5.548, 6.995, 6.818], [3.584, 1.217, 7.759], [1.5, 2.31, 9.122], [3.217, 6.475, 8.524], [10.216, 6.529, 10.061], [3.015, 5.999, 12.632], [2.689, 0.657, 10.31], [5.304, 0.168, 13.425], [6.501, 3.004, 10.521], [2.497, 7.604, 7.613], [1.093, 1.206, 10.328], [8.548, 8.969, 5.856], [0.393, 4.509, 6.592], [2.414, 8.13, 14.587], [6.854, 7.806, 7.33], [10.115, 5.268, 8.956], [3.073, 1.804, 9.188], [5.814, 4.277, 15.859], [9.142, 8.653, 8.426], [6.147, 5.694, 6.056], [2.276, 0.732, 5.626], [8.913, 0.657, 7.393], [0.809, 6.023, 11.258], [10.33, 0.14, 5.249], [8.511, 2.32, 9.267], [8.212, 4.478, 7.3], [9.988, 3.388, 15.536], [4.796, 1.503, 5.476], [8.778, 6.667, 10.7], [2.027, 4.667, 6.546], [2.175, 8.413, 11.992], [0.707, 3.016, 14.484], [4.069, 2.965, 9.779], [0.05, 9.358, 8.847], [5.468, 3.8, 9.531], [5.637, 0.436, 11.858], [7.182, 8.913, 11.61], [6.602, 0.001, 14.407], [6.69, 4.342, 6.757], [7.545, 0.778, 5.133], [4.416, 7.71, 5.862], [2.776, 3.269, 6.136], [7.059, 10.449, 11.175], [5.593, 3.934, 7.899], [2.401, 5.958, 5.578], [9.656, 5.201, 7.408], [9.346, 6.672, 6.797], [8.055, 1.185, 11.659], [8.824, 0.057, 5.861], [2.249, 6.855, 11.503], [2.652, 9.178, 13.358], [4.327, 9.307, 13.445], [1.202, 10.078, 5.954], [2.55, 5.073, 8.034], [4.798, 6.534, 8.178], [0.53, 7.917, 9.608], [3.054, 6.761, 10.093], [6.364, 1.635, 5.89], [5.361, 5.18, 10.369], [6.475, 1.238, 7.472], [8.1, 2.616, 10.847], [3.366, 1.736, 6.243], [7.773, 1.135, 8.455], [0.888, 9.844, 7.544], [4.592, 3.496, 16.603], [8.456, 7.984, 7.122], [6.737, 3.186, 5.645], [5.206, 2.01, 16.93], [7.168, 0.073, 9.542], [1.851, 8.677, 5.36], [4.693, 3.389, 19.823], [4.53, 2.185, 23.442], [2.51, 0.56, 16.309], [8.089, 3.68, 19.711], [0.908, 8.577, 19.626], [2.779, 1.036, 23.866], [1.765, 2.042, 18.848], [7.874, 9.807, 18.272], [2.777, 10.102, 22.338], [6.282, 10.101, 22.337], [1.154, 7.392, 17.646], [4.529, 3.438, 21.86], [8.438, 7.326, 17.018], [6.282, 8.728, 23.806], [9.78, 8.727, 23.818], [8.04, 8.69, 21.855], [4.63, 9.753, 18.081], [2.777, 6.289, 23.867], [6.234, 9.906, 20.23], [4.53, 0.713, 22.051], [9.777, 4.847, 22.343], [8.029, 5.966, 22.047], [6.28, 1.036, 23.865], [2.739, 9.797, 20.099], [8.071, 8.474, 19.731], [4.529, 7.435, 23.438], [2.718, 5.95, 18.159], [1.021, 8.689, 21.855], [8.032, 3.44, 21.858], [9.773, 9.753, 20.216], [3.0, 7.292, 19.574], [1.969, 0.079, 13.705], [1.028, 0.716, 22.049], [2.776, 4.848, 22.345], [4.528, 5.963, 22.052], [0.883, 3.49, 19.729], [6.247, 4.657, 20.251], [6.281, 3.477, 23.813], [6.185, 7.676, 15.652], [8.031, 0.716, 22.046], [0.9, 10.033, 18.205], [9.727, 7.319, 19.465], [1.028, 3.438, 21.862], [2.775, 8.728, 23.806], [6.279, 6.288, 23.865], [8.031, 2.183, 23.44], [6.279, 4.849, 22.342], [9.813, 6.029, 17.649], [4.53, 8.688, 21.855], [6.269, 7.46, 19.177], [8.145, 4.885, 18.107], [6.142, 0.719, 18.419], [0.526, 1.885, 11.612], [4.318, 1.518, 19.317], [9.772, 4.68, 20.305], [8.031, 7.435, 23.438], [3.947, 6.497, 16.725], [9.775, 3.475, 23.816], [9.578, 0.806, 17.782], [2.833, 0.543, 18.306], [1.026, 7.436, 23.439], [2.831, 4.437, 20.167], [9.776, 6.284, 23.867], [9.78, 10.097, 22.34], [9.779, 1.032, 23.867], [1.027, 5.964, 22.051], [4.627, 8.577, 19.717], [6.634, 2.288, 19.496], [1.014, 4.848, 18.266], [2.546, 1.977, 14.467], [2.779, 3.478, 23.818], [1.028, 2.182, 23.444], [3.26, 3.398, 15.735], [4.609, 1.53, 14.018], [0.458, 3.775, 12.416], [8.613, 3.14, 14.744], [10.189, 2.316, 16.741], [9.54, 2.255, 19.326], [4.312, 4.311, 18.025], [5.694, 5.941, 13.06], [10.091, 4.955, 15.982], [4.451, 7.03, 14.609], [8.911, 3.75, 11.583], [6.816, 2.192, 15.217], [7.639, 1.17, 16.941], [6.428, 6.177, 17.214], [2.693, 3.154, 12.838], [1.233, 9.261, 16.081], [9.733, 9.993, 16.104], [7.69, 9.215, 16.007], [4.401, 4.359, 12.266], [6.799, 6.813, 11.368]]}, "structure_after_r2SCAN": {"cell_angstrom": [10.5, 10.5, 29.0], "elements": "O Si Si O O Si Si O O Si O O Si O O O O O Si O O O O O O O O O Si O O Si O O O Si Si O O O Si O O O Si O O Si O O Si Si Si O Si O O O O Si O O Si Si Si O Si Si O O O O Hf Hf O Hf Hf O O O Hf Hf O O O O O O O O O O Hf O O O Hf Hf Hf O O O O O O Hf O Hf O O O O O O O O O Hf Hf Hf O O O Hf O O O Hf O O Hf Hf Hf O O Hf O O Hf O O Hf O Hf O O Gd O O O O O O Gd O Dy O Dy O Dy O Gd Dy Gd", "tags": "10001011111010010011000010101010111011110000100001011100011010100010011012111211221212221212222112122111222112121122222121111112121121222211112211111111111111111111", "positions_angstrom": [[-0.029, 0.055, 9.886], [2.773, 7.508, 6.014], [5.548, 6.995, 6.818], [3.584, 1.217, 7.759], [1.358, 2.293, 8.87], [3.217, 6.475, 8.524], [10.21, 6.564, 10.016], [2.968, 6.239, 12.64], [2.482, 0.866, 10.358], [5.118, 0.5, 13.074], [6.308, 2.773, 10.347], [2.497, 7.604, 7.613], [0.875, 1.377, 10.188], [8.548, 8.969, 5.856], [0.393, 4.509, 6.592], [2.226, 8.454, 14.409], [6.854, 7.806, 7.33], [10.115, 5.268, 8.956], [2.941, 1.861, 9.119], [5.903, 4.643, 15.801], [9.142, 8.653, 8.426], [6.147, 5.694, 6.056], [2.276, 0.732, 5.626], [8.913, 0.657, 7.393], [0.777, 6.092, 11.243], [10.33, 0.14, 5.249], [8.478, 2.332, 9.272], [8.212, 4.478, 7.3], [9.95, 3.8, 15.408], [4.796, 1.503, 5.476], [8.795, 6.7, 10.696], [2.027, 4.667, 6.546], [2.075, 8.575, 11.818], [0.709, 3.329, 14.466], [3.869, 3.07, 9.683], [0.05, 9.358, 8.847], [5.342, 3.759, 9.507], [5.517, 0.384, 11.516], [7.142, 8.888, 11.648], [6.373, 0.474, 14.123], [6.69, 4.342, 6.757], [7.545, 0.778, 5.133], [4.416, 7.71, 5.862], [2.776, 3.269, 6.136], [7.021, 10.387, 11.091], [5.593, 3.934, 7.899], [2.401, 5.958, 5.578], [9.656, 5.201, 7.408], [9.346, 6.672, 6.797], [7.924, 1.177, 11.648], [8.824, 0.057, 5.861], [2.186, 6.979, 11.452], [2.48, 9.449, 13.138], [4.118, 9.683, 13.284], [1.202, 10.078, 5.954], [2.55, 5.073, 8.034], [4.798, 6.534, 8.178], [0.555, 7.924, 9.569], [3.043, 6.771, 10.089], [6.364, 1.635, 5.89], [5.327, 5.096, 10.421], [6.475, 1.238, 7.472], [7.893, 2.594, 10.795], [3.366, 1.736, 6.243], [7.773, 1.135, 8.455], [0.888, 9.844, 7.544], [4.515, 3.874, 16.185], [8.456, 7.984, 7.122], [6.737, 3.186, 5.645], [4.987, 2.322, 16.458], [7.262, -0.018, 9.485], [1.851, 8.677, 5.36], [4.536, 3.845, 19.402], [4.369, 2.703, 23.008], [2.352, 1.138, 15.964], [7.929, 4.158, 19.324], [0.813, 9.041, 19.221], [2.618, 1.554, 23.432], [1.722, 2.518, 18.629], [7.689, 10.273, 17.849], [2.616, 10.62, 21.905], [6.121, 10.619, 21.903], [1.037, 7.85, 17.395], [4.368, 3.956, 21.426], [8.38, 7.799, 16.673], [6.12, 9.246, 23.373], [9.619, 9.245, 23.384], [7.879, 9.208, 21.421], [4.466, 10.213, 17.691], [2.616, 6.807, 23.433], [6.085, 10.414, 19.815], [4.368, 1.231, 21.617], [9.616, 5.365, 21.909], [7.868, 6.484, 21.613], [6.119, 1.554, 23.431], [2.61, 10.31, 19.717], [7.931, 8.976, 19.344], [4.368, 7.953, 23.005], [2.596, 6.359, 17.962], [0.86, 9.207, 21.421], [7.871, 3.958, 21.424], [9.599, 10.322, 19.723], [2.836, 7.822, 19.28], [1.743, 0.346, 13.472], [0.867, 1.234, 21.616], [2.615, 5.366, 21.911], [4.367, 6.481, 21.618], [0.658, 3.922, 19.337], [6.065, 5.149, 19.799], [6.12, 3.995, 23.379], [6.09, 8.04, 15.318], [7.87, 1.234, 21.613], [0.827, 10.518, 17.842], [9.587, 7.843, 19.139], [0.867, 3.956, 21.429], [2.614, 9.246, 23.373], [6.118, 6.806, 23.432], [7.87, 2.701, 23.006], [6.118, 5.367, 21.908], [9.725, 6.516, 17.35], [4.369, 9.206, 21.421], [6.16, 7.968, 18.842], [8.077, 5.381, 17.766], [5.98, 1.19, 17.996], [0.135, 2.191, 11.302], [4.236, 1.953, 18.955], [9.608, 5.205, 19.893], [7.87, 7.953, 23.004], [3.958, 6.891, 16.636], [9.614, 3.993, 23.383], [9.392, 1.178, 17.577], [2.728, 1.037, 17.966], [0.865, 7.954, 23.006], [2.709, 5.03, 19.762], [9.615, 6.802, 23.433], [9.618, 10.615, 21.906], [9.618, 1.55, 23.434], [0.866, 6.482, 21.617], [4.488, 9.055, 19.32], [6.468, 2.822, 18.992], [0.888, 5.286, 17.907], [2.421, 2.298, 14.108], [2.618, 3.996, 23.384], [0.867, 2.7, 23.011], [3.487, 3.931, 14.925], [4.436, 1.964, 13.378], [0.009, 3.988, 12.378], [8.697, 3.507, 14.417], [10.025, 2.808, 16.675], [9.393, 2.73, 19.098], [3.906, 4.507, 17.583], [5.575, 5.958, 13.071], [10.004, 5.406, 15.691], [4.273, 7.264, 14.431], [8.413, 3.876, 11.554], [6.808, 2.654, 14.85], [7.522, 1.716, 16.617], [6.37, 6.638, 16.938], [2.279, 3.39, 12.469], [1.089, 9.825, 15.724], [9.6, 10.535, 15.843], [7.565, 9.635, 15.573], [4.177, 4.418, 12.307], [6.77, 6.709, 11.386]]}, "notes_on_the_results": {"known_limit": "Where our DFT code holds a lanthanide's 4f shell in the core, it uses pslibrary's PAW files with an added f projector. That projector was set by agreement with VASP, so a repeat in VASP isn't wholly independent. "}, "run_times": ["melt and quench of 2 cells with the learned potential PET-MAD, 64 runs (164 atoms): 2,118 to 5,476 s each on 4 vCPUs (AMD EPYC, Intel Xeon).", "r²SCAN relaxation in VASP, 128 runs (164 atoms): 1,031 to 5,583 s each on 16 vCPUs (AMD EPYC, Intel Xeon).", "HSE06 single point in VASP, 4 runs (164 atoms): 1,487 to 2,239 s each on 16 vCPUs (AMD EPYC)."]}